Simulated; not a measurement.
{"formula": "NpV2PoO8", "space_group": "Cm", "property": "orbital make-up of the electronic states", "method": {"name": "r²SCAN+U (U = 1 eV on Np and 1 eV on V), with Löwdin's projections of the states", "program": "dft", "known_error": "We haven't tested it with a U on an f shell, and without a U another choice of orbitals often changes a share by 10 to 60% of itself, and typically moves a centre by 0.1 eV, or by 0.3 for an early metal's d and 0.7 for a metal's p."}, "notes": ["The DFT code projects the states on free atoms' orbitals, made orthogonal by Löwdin's method, and our own script averages over energy, so counts and shares are approximate.", "A shell's centre is the mean energy of the middle 80% of its filled states, over all its element's atoms, and its marks are the means around their 10% and 90% points. Its count includes its share of the bonds, so a formally empty shell has one too.", "What a shell has below the lowest energy that is counted, as in the 2s bands of N, O and F, is left out, so its count can be short.", "Energies are from the valence-band top, and states are counted down to −12 eV. A shell may have gaps between its marks, so its centre is a mean and needn't be a level. Weight in a distant band can pull a mark far out, and the centre too.", "The U lowers the filled states of the shell that it acts on and raises the empty ones, so these figures depend on its size.", "In reality the 5f states of Np are much changed by spin–orbit coupling and by correlation, which are left out, so their figures are only a rough guide.", "The shares of the highest filled and the lowest empty state are means over any states that are degenerate with them. Those within 0.3 eV can differ, since a flatter band nearby can outweigh that state.", "The rest of the states lies in shells that aren't named, such as most elements' outer s, or in no orbital, as between the atoms. Most metals' empty p shells aren't projected on, so their neighbours' counts and shares take in part of that weight.", "The d shell of Np is wide enough to take in part of the neighbours' states, so its weight in the filled states can be too high.", "These states are calculated without spin–orbit coupling, which would split Po 6p, and could mix or swap the make-up of the band edges.", "The remaining notes are on the crystal's structure and ground state.", "The crystal's structure is within 0.1 Å of space group Imm2.", "One compound that might be among its lowest competing phases, V₂Po₄O₉ (structure by analogy, space group Pnma, with 120 atoms in its primitive cell), went uncalculated, so the energy above the hull may be too low.", "Nearly all the compounds of Po from which the hull is built are copies of like elements' compounds, so a missing competing phase is likelier than usual.", "The ground state's moments on neptunium are the spins alone, without the orbital moments that spin–orbit coupling brings. The real moments on neptunium, and their order, may be quite different, or they may vanish.", "The ground state's two gaps alone don't show whether spin–orbit coupling has inverted the bands.", "Without spin–orbit coupling, the gap in r²SCAN+U of a compound of Pb, Bi or Po can be far wider than the real one, as it is in PbTe and Bi₂Te₃.", "With spin–orbit coupling a gap in r²SCAN+U is usually too narrow, unless the bands are inverted, so it needn't be nearer the real one than the gap without.", "r²SCAN+U can choose the wrong magnetic order, or give one to a crystal that really has none.", "With a U, an order of the d orbitals can distort a crystal far more than it really does."], "caution": "The crystal's structure or ground state is in some doubt; see the notes after the results.", "structure": {"cell": {"a": 9.749, "b": 7.282, "c": 6.521, "beta": 131.98}, "sites": [["Np", "2a", 0, 0, 0], ["V", "2a", 0.0055, 0, 0.5073], ["V", "2a", 0.5015, 0, 0.268], ["Po", "2a", 0.5016, 0, 0.7909], ["O", "2a", 0.191, 0, 0.5191], ["O", "2a", 0.311, 0, 0.2296], ["O", "2a", 0.692, 0, 0.6133], ["O", "2a", 0.8199, 0, 0.1508], ["O", "4b", 0.0023, 0.3275, 0.0521], ["O", "4b", 0.0046, 0.1807, 0.6718]], "relaxed_in": "r²SCAN+U (U = 1 eV on Np and 1 eV on V)", "starting_structure": "a calculated one, made by putting other elements into a structure from the Materials Project or the Crystallography Open Database, with its cell estimated from like compounds, by learned potentials and a fit to DFT's volumes"}, "values": {"filled_shells": {"Np 6d": {"electrons_per_atom": 1.2, "centre_eV": -5.39, "lower_mark_eV": -7.1, "upper_mark_eV": -3.9}, "Np 5f": {"electrons_per_atom": 4.0, "centre_eV": -0.51, "lower_mark_eV": -3.1, "upper_mark_eV": -0.1}, "V 3d": {"electrons_per_atom": 3.0, "centre_eV": -5.07, "lower_mark_eV": -7.0, "upper_mark_eV": -1.1}, "Po 6p": {"electrons_per_atom": 1.6, "centre_eV": -6.95, "lower_mark_eV": -7.7, "upper_mark_eV": -3.4}, "O 2p": {"electrons_per_atom": 4.8, "centre_eV": -4.82, "lower_mark_eV": -6.8, "upper_mark_eV": -3.4}}, "shares_within_0.3_eV_of_the_valence_band_top_percent": {"Np 5f": 78, "V 3d": 11, "O 2p": 7, "Po 6p": 1, "Np 6d": 1, "the rest": 2}, "shares_within_0.3_eV_of_the_conduction_band_bottom_percent": {"V 3d": 60, "O 2p": 22, "Po 6p": 6, "Np 5f": 6, "Np 6d": 2, "the rest": 4}, "shares_of_the_highest_filled_state_percent": {"Np 5f": 57, "V 3d": 22, "O 2p": 13, "Po 6p": 2, "Np 6d": 1, "the rest": 4}, "shares_of_the_lowest_empty_state_percent": {"V 3d": 60, "O 2p": 22, "Po 6p": 10, "Np 5f": 5, "Np 6d": 1, "the rest": 4}, "other_spins_edge_below_the_valence_band_top_eV": 3.1, "other_spins_edge_above_the_conduction_band_bottom_eV": 0.23, "top_and_bottom_have_opposite_spins": false}, "ground_state": {"method": "r²SCAN+U", "program": "dft", "energy_above_hull_meV_per_atom": 83, "magnetic_order": "ferromagnetic"}, "notes_on_the_results": {"notes": ["The remaining notes are on the crystal's structure and ground state.", "The crystal's relaxation began in space group I-4m2 with 12 atoms in the primitive cell, and didn't keep that symmetry.", "The electrons with a U may settle in several states, and this is the lowest that a search found in this cell."]}, "run_times": {"this_property": ["r²SCAN+U single point with density of states (12 atoms, 6×6×6 k-mesh, 12×12×12 k-mesh for the density of states, spin-polarised): 4.8 min on 16 vCPUs (Intel Xeon)."]}}